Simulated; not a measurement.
{"formula": "CsK2TlBr6", "space_group": "R3", "property": "refractive index and optical absorption", "method": {"name": "r²SCAN+rVV10 by independent particles, moved to HSE06's gap, without excitons, local fields, phonons or spin–orbit coupling", "program": "dft", "known_error": "In our tests on 54 crystals with direct gaps over 1.2 eV, it missed the refractive index measured below the gap by 3% on average, while Abbe numbers were about a quarter too high, and absorption near the edge was often only half the measured."}, "notes": ["The onsets share the error of HSE06's gap. In our tests on 150 semiconductors to which it gave 1 to 4 eV, HSE06 missed the measured gap by 0.3 eV on average, and was up to about 1 eV too narrow in ionic ones.", "The remaining notes are on the crystal's structure and ground state.", "The gap of a halide in r²SCAN+rVV10 is typically 25 to 35% too narrow, by our tests."], "caution": "Some of these results are doubtful; see the notes after them.", "values": {"refractive_index_at_long_wavelengths": 1.78, "electronic_permittivity": 3.17, "refractive_index_at_589_nm": 1.86, "refractive_index_at_589_nm_by_polarisation": {"across c": 1.86, "along c": 1.87}, "birefringence_at_long_wavelengths": 0.004, "birefringence_at_589_nm": 0.011, "abbe_number": 9.8, "onset_of_direct_absorption_at_1_per_μm_eV": 3.02, "onset_above_band_gap_eV": 0.1, "onset_of_direct_absorption_at_10_per_μm_eV": 3.11, "direct_absorption_at_589_nm_per_μm": 0, "efficiency_of_an_ideal_solar_cell_0.5_μm_thick_by_direct_absorption_percent": 4.1}, "structure": {"cell": {"a": 8.107, "c": 20.812}, "sites": [["Cs", "3a", 0, 0, 0], ["K", "3a", 0, 0, 0.2009], ["K", "3a", 0, 0, 0.7248], ["Tl", "3a", 0, 0, 0.522], ["Br", "9b", 0.0597, 0.3733, 0.1144], ["Br", "9b", 0.0831, 0.7012, 0.2716]], "relaxed_in": "r²SCAN+rVV10", "starting_structure": "a calculated one from the Alexandria database"}, "ground_state": {"method": "r²SCAN+rVV10", "program": "dft", "energy_above_hull_meV_per_atom": 67, "magnetic_order": "none"}, "notes_on_the_results": {"notes": ["Every transition is moved up by 0.70 eV, which makes the least direct gap 3.02 eV, as in HSE06. The band gap in HSE06 is 2.92 eV, and without phonons nothing is absorbed between the two.", "The transition across r²SCAN+rVV10's least direct gap, at Γ, is allowed: its Kane energy 2|p|²/m is 1.15 eV, as a mean over polarisations (0.66 across c and 2.1 along c). That is summed over the 3 transitions within about 0.03 eV of the lowest.", "The polarisations' onsets lie close together: their spread, from where one reaches 1 per μm to where all do, is 0.02 eV.", "Up to 10 eV, the mean ε₂, smoothed by 0.1 eV, has peaks of 2.0 at 3.5 eV, 8.5 at 5.0 eV and 5.2 at 7.7 eV.", "Sunlight (AM1.5G) offers 2.3 mA/cm² above the band gap of 2.92 eV, of which a film 500 nm thick on a mirror, with no reflection at its front, absorbs 1.7 by direct transitions. With only the radiative loss of a perfect absorber with that gap, a film's efficiency would be 4.1%.", "Spin–orbit coupling, which is left out, narrows the least direct gap by 0.12 eV, and may move the onsets by as much."]}, "run_times": {"this_property": ["HSE06 single point with band energies (10 atoms, 3×3×3 k-mesh, bands at 3 k-points): 34 s on 16 vCPUs (Intel Xeon).", "r²SCAN+rVV10 single point with independent-particle optics (10 atoms, 50 k-points, 108 bands, k·p interpolation between the k-points): 64 s on 4 vCPUs (Intel Xeon).", "r²SCAN+rVV10 single point with independent-particle optics (10 atoms, 50 k-points, 1 k-point for the optics, 22 empty bands): 56 s on 4 vCPUs (Intel Xeon).", "Together these used 17 vCPU-minutes."]}}